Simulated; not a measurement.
{"material": "amorphous Ga₀.₆Ti₀.₄O₁.₇ on 4H-SiC", "family": "amorphous insulators on GaN and silicon carbide", "design": {"channel": "4H-SiC", "host": "Ga", "guest": "Ti", "share": 0.4, "nitrogen": 0}, "what": "one periodic stack of amorphous Ga₀.₆Ti₀.₄O₁.₇ and 4H-SiC(0001), with two interfaces", "formula": "Ga24Ti16C120H24O80Si120", "method": "Quenched from the melt with the learned potential PET-MAD, and partly relaxed in r²SCAN with the channel's inner planes held. The barriers use this stack's line-up, HSE06 edges for the channel, and dielectric-dependent PBE0 edges for the vibrating glass. The channel is two mirrored halves, whose backs are capped with hydrogen and face each other across a gap.", "check_against_measurements": {"summary": "Barriers for holes were compared with 18 photoemission values from three groups, mostly of simple oxides on GaN. A change of insulator within one group's values was 0.63 eV off, against 1.03 eV for predicting no change, but among the metal oxides alone it was hardly better than predicting no change. Barriers for electrons failed the same check (1.6 eV off, no better than no change), and oxynitrides, the interface's own dipole and the other properties are unchecked.", "properties": {"barrier for holes": {"bar": "missed, with an error in a change of 0.63 eV, where 0.5 was allowed and predicting no change gives 1.03", "least_change_taken_as_resolved": "0.65 eV"}}, "failed": {"barrier for electrons": "an error in a change of 1.63 eV, against a bar of 0.50 and 1.60 for predicting no change"}}, "known_limit": "Against 12 measured cases on GaN and SiC, ten of this method's conduction edges were within about 0.8 eV, as often high as low. MgO's was about 3 eV too low, and that of an oxide of Al and Ti 1.5 eV too high. So a change in the barrier for electrons between insulators was no better than predicting none.", "caveats": ["By our own rule, a cell is partly crystallised if its cations' strongest Bragg peak is over half a perfect crystal's. Glassy ones have 0.15 to 0.4 of it, and some lie between.", "The hybrid's gaps of these glasses can miss those of real films by about 2 eV either way. Silica's is 9.9 eV against a measured 8.9 (Afanas'ev and Stesmans, 2000), and MgO's barriers on GaN are 2.3 eV for holes and 0.1 for electrons, against a measured 1.2 and 2.8 (Supardan and colleagues, 2019)."], "quench_ps": 13.8, "partly_crystallised": false, "strongest_bragg_peak_of_the_cations": 0.234, "barriers_ev": {"electrons": -0.223, "holes": 2.651}, "r2scan_gap_at_one_k_point_ev": 1.279, "largest_force_left_ev_angstrom": 0.108, "structure_from_learned_potential": {"lattice_angstrom": [[9.228, 5.328, 0.0], [-9.228, 5.328, 0.0], [0.0, 0.0, 45.299]], "sites_fractional": [["Si", 0.9986, 0.502, 0.6038], ["Si", 0.1673, 0.8356, 0.6043], ["Si", 0.9989, 0.9971, 0.6048], ["Si", 0.1656, 0.3318, 0.6053], ["Si", 0.3249, 0.6641, 0.6059], ["Si", 0.3317, 0.1665, 0.6028], ["Si", 0.4972, 0.4981, 0.6042], ["Si", 0.661, 0.8268, 0.6066], ["Si", 0.4969, 0.0008, 0.6046], ["Si", 0.6694, 0.3404, 0.6055], ["Si", 0.8336, 0.6678, 0.6041], ["Si", 0.8388, 0.1702, 0.6072], ["C", 0.1646, 0.6686, 0.5903], ["C", 0.332, 0.0007, 0.5898], ["C", 0.1643, 0.1661, 0.5907], ["C", 0.3309, 0.4997, 0.5914], ["C", 0.4963, 0.8316, 0.5923], ["C", 0.4998, 0.3333, 0.5907], ["C", 0.6647, 0.6642, 0.591], ["C", 0.8301, 0.9978, 0.5928], ["C", 0.6688, 0.1694, 0.5931], ["C", 0.8333, 0.5019, 0.59], ["C", 0.9999, 0.8328, 0.5904], ["C", 0.0017, 0.335, 0.5913], ["Si", 0.1664, 0.6672, 0.5492], ["Si", 0.3329, 0.9998, 0.5488], ["Si", 0.1658, 0.1666, 0.5492], ["Si", 0.3326, 0.5, 0.5496], ["Si", 0.4993, 0.8328, 0.5501], ["Si", 0.5003, 0.3335, 0.5492], ["Si", 0.6663, 0.6663, 0.5495], ["Si", 0.8323, 0.9995, 0.5504], ["Si", 0.6675, 0.1673, 0.5504], ["Si", 0.8333, 0.5003, 0.549], ["Si", 1.0, 0.8331, 0.5492], ["Si", 0.0004, 0.3334, 0.5497], ["C", 0.1667, 0.5, 0.5356], ["C", 0.3333, 0.8333, 0.5356], ["C", 0.1667, 1.0, 0.5356], ["C", 0.3333, 0.3333, 0.5356], ["C", 0.5, 0.6667, 0.5356], ["C", 0.5, 0.1667, 0.5356], ["C", 0.6667, 0.5, 0.5356], ["C", 0.8333, 0.8333, 0.5356], ["C", 0.6667, 1.0, 0.5356], ["C", 0.8333, 0.3333, 0.5356], ["C", 0.0, 0.6667, 0.5356], ["C", 0.0, 0.1667, 0.5356], ["Si", 0.1667, 0.5, 0.4938], ["Si", 0.3333, 0.8333, 0.4938], ["Si", 0.1667, 1.0, 0.4938], ["Si", 0.3333, 0.3333, 0.4938], ["Si", 0.5, 0.6667, 0.4938], ["Si", 0.5, 0.1667, 0.4938], ["Si", 0.6667, 0.5, 0.4938], ["Si", 0.8333, 0.8333, 0.4938], ["Si", 0.6667, 1.0, 0.4938], ["Si", 0.8333, 0.3333, 0.4938], ["Si", 0.0, 0.6667, 0.4938], ["Si", 0.0, 0.1667, 0.4938], ["C", 0.1667, 0.6667, 0.4799], ["C", 0.3333, 0.0, 0.4799], ["C", 0.1667, 0.1667, 0.4799], ["C", 0.3333, 0.5, 0.4799], ["C", 0.5, 0.8333, 0.4799], ["C", 0.5, 0.3333, 0.4799], ["C", 0.6667, 0.6667, 0.4799], ["C", 0.8333, 0.0, 0.4799], ["C", 0.6667, 0.1667, 0.4799], ["C", 0.8333, 0.5, 0.4799], ["C", 0.0, 0.8333, 0.4799], ["C", 0.0, 0.3333, 0.4799], ["Si", 0.1667, 0.6667, 0.4382], ["Si", 0.3333, 0.0, 0.4382], ["Si", 0.1667, 0.1667, 0.4382], ["Si", 0.3333, 0.5, 0.4382], ["Si", 0.5, 0.8333, 0.4382], ["Si", 0.5, 0.3333, 0.4382], ["Si", 0.6667, 0.6667, 0.4382], ["Si", 0.8333, 0.0, 0.4382], ["Si", 0.6667, 0.1667, 0.4382], ["Si", 0.8333, 0.5, 0.4382], ["Si", 0.0, 0.8333, 0.4382], ["Si", 0.0, 0.3333, 0.4382], ["C", 1.0, 0.5, 0.4244], ["C", 0.1667, 0.8333, 0.4244], ["C", 0.0, 0.0, 0.4244], ["C", 0.1667, 0.3333, 0.4244], ["C", 0.3333, 0.6667, 0.4244], ["C", 0.3333, 0.1667, 0.4244], ["C", 0.5, 0.5, 0.4244], ["C", 0.6667, 0.8333, 0.4244], ["C", 0.5, 1.0, 0.4244], ["C", 0.6667, 0.3333, 0.4244], ["C", 0.8333, 0.6667, 0.4244], ["C", 0.8333, 0.1667, 0.4244], ["Si", 1.0, 0.5, 0.3826], ["Si", 0.1667, 0.8333, 0.3826], ["Si", 0.0, 0.0, 0.3826], ["Si", 0.1667, 0.3333, 0.3826], ["Si", 0.3333, 0.6667, 0.3826], ["Si", 0.3333, 0.1667, 0.3826], ["Si", 0.5, 0.5, 0.3826], ["Si", 0.6667, 0.8333, 0.3826], ["Si", 0.5, 1.0, 0.3826], ["Si", 0.6667, 0.3333, 0.3826], ["Si", 0.8333, 0.6667, 0.3826], ["Si", 0.8333, 0.1667, 0.3826], ["C", 0.1667, 0.6667, 0.3687], ["C", 0.3333, 0.0, 0.3687], ["C", 0.1667, 0.1667, 0.3687], ["C", 0.3333, 0.5, 0.3687], ["C", 0.5, 0.8333, 0.3687], ["C", 0.5, 0.3333, 0.3687], ["C", 0.6667, 0.6667, 0.3687], ["C", 0.8333, 0.0, 0.3687], ["C", 0.6667, 0.1667, 0.3687], ["C", 0.8333, 0.5, 0.3687], ["C", 0.0, 0.8333, 0.3687], ["C", 0.0, 0.3333, 0.3687], ["H", 0.1667, 0.6667, 0.3451], ["H", 0.3333, 0.0, 0.3451], ["H", 0.1667, 0.1667, 0.3451], ["H", 0.3333, 0.5, 0.3451], ["H", 0.5, 0.8333, 0.3451], ["H", 0.5, 0.3333, 0.3451], ["H", 0.6667, 0.6667, 0.3451], ["H", 0.8333, 0.0, 0.3451], ["H", 0.6667, 0.1667, 0.3451], ["H", 0.8333, 0.5, 0.3451], ["H", 0.0, 0.8333, 0.3451], ["H", 0.0, 0.3333, 0.3451], ["Si", 0.001, 0.5038, 0.0013], ["Si", 0.1658, 0.832, 0.9981], ["Si", 0.9975, 0.9985, 0.9988], ["Si", 0.1641, 0.3371, 0.0003], ["Si", 0.3317, 0.6672, 0.0009], ["Si", 0.3336, 0.1699, 0.001], ["Si", 0.4963, 0.5043, 0.0006], ["Si", 0.663, 0.8358, 0.9975], ["Si", 0.5018, 0.001, 0.9993], ["Si", 0.6619, 0.3335, 0.0015], ["Si", 0.8281, 0.6612, 0.9973], ["Si", 0.8374, 0.1732, 0.0008], ["C", 0.166, 0.6694, 0.0148], ["C", 0.3333, 0.0016, 0.0126], ["C", 0.165, 0.1679, 0.0134], ["C", 0.3301, 0.5002, 0.0147], ["C", 0.4994, 0.8352, 0.0139], ["C", 0.4981, 0.3362, 0.0146], ["C", 0.6663, 0.67, 0.0126], ["C", 0.8323, 0.0016, 0.0127], ["C", 0.6666, 0.1685, 0.014], ["C", 0.8305, 0.4989, 0.0138], ["C", 0.997, 0.8308, 0.0119], ["C", 0.0012, 0.3372, 0.015], ["Si", 0.1667, 0.6676, 0.0557], ["Si", 0.3331, 0.9997, 0.055], ["Si", 0.1662, 0.1668, 0.0554], ["Si", 0.3326, 0.4999, 0.0558], ["Si", 0.5003, 0.8338, 0.0553], ["Si", 0.4997, 0.3339, 0.056], ["Si", 0.6671, 0.668, 0.0547], ["Si", 0.8328, 0.9997, 0.0548], ["Si", 0.6666, 0.1668, 0.0556], ["Si", 0.8328, 0.5002, 0.0555], ["Si", 0.9991, 0.8324, 0.0544], ["Si", 0.0006, 0.3341, 0.0561], ["C", 0.1667, 0.5, 0.0694], ["C", 0.3333, 0.8333, 0.0694], ["C", 0.1667, 1.0, 0.0694], ["C", 0.3333, 0.3333, 0.0694], ["C", 0.5, 0.6667, 0.0694], ["C", 0.5, 0.1667, 0.0694], ["C", 0.6667, 0.5, 0.0694], ["C", 0.8333, 0.8333, 0.0694], ["C", 0.6667, 1.0, 0.0694], ["C", 0.8333, 0.3333, 0.0694], ["C", 0.0, 0.6667, 0.0694], ["C", 0.0, 0.1667, 0.0694], ["Si", 0.1667, 0.5, 0.1112], ["Si", 0.3333, 0.8333, 0.1112], ["Si", 0.1667, 1.0, 0.1112], ["Si", 0.3333, 0.3333, 0.1112], ["Si", 0.5, 0.6667, 0.1112], ["Si", 0.5, 0.1667, 0.1112], ["Si", 0.6667, 0.5, 0.1112], ["Si", 0.8333, 0.8333, 0.1112], ["Si", 0.6667, 1.0, 0.1112], ["Si", 0.8333, 0.3333, 0.1112], ["Si", 0.0, 0.6667, 0.1112], ["Si", 0.0, 0.1667, 0.1112], ["C", 0.1667, 0.6667, 0.1251], ["C", 0.3333, 0.0, 0.1251], ["C", 0.1667, 0.1667, 0.1251], ["C", 0.3333, 0.5, 0.1251], ["C", 0.5, 0.8333, 0.1251], ["C", 0.5, 0.3333, 0.1251], ["C", 0.6667, 0.6667, 0.1251], ["C", 0.8333, 0.0, 0.1251], ["C", 0.6667, 0.1667, 0.1251], ["C", 0.8333, 0.5, 0.1251], ["C", 0.0, 0.8333, 0.1251], ["C", 0.0, 0.3333, 0.1251], ["Si", 0.1667, 0.6667, 0.1668], ["Si", 0.3333, 0.0, 0.1668], ["Si", 0.1667, 0.1667, 0.1668], ["Si", 0.3333, 0.5, 0.1668], ["Si", 0.5, 0.8333, 0.1668], ["Si", 0.5, 0.3333, 0.1668], ["Si", 0.6667, 0.6667, 0.1668], ["Si", 0.8333, 0.0, 0.1668], ["Si", 0.6667, 0.1667, 0.1668], ["Si", 0.8333, 0.5, 0.1668], ["Si", 0.0, 0.8333, 0.1668], ["Si", 0.0, 0.3333, 0.1668], ["C", 1.0, 0.5, 0.1805], ["C", 0.1667, 0.8333, 0.1805], ["C", 0.0, 0.0, 0.1805], ["C", 0.1667, 0.3333, 0.1805], ["C", 0.3333, 0.6667, 0.1805], ["C", 0.3333, 0.1667, 0.1805], ["C", 0.5, 0.5, 0.1805], ["C", 0.6667, 0.8333, 0.1805], ["C", 0.5, 1.0, 0.1805], ["C", 0.6667, 0.3333, 0.1805], ["C", 0.8333, 0.6667, 0.1805], ["C", 0.8333, 0.1667, 0.1805], ["Si", 1.0, 0.5, 0.2223], ["Si", 0.1667, 0.8333, 0.2223], ["Si", 0.0, 0.0, 0.2223], ["Si", 0.1667, 0.3333, 0.2223], ["Si", 0.3333, 0.6667, 0.2223], ["Si", 0.3333, 0.1667, 0.2223], ["Si", 0.5, 0.5, 0.2223], ["Si", 0.6667, 0.8333, 0.2223], ["Si", 0.5, 1.0, 0.2223], ["Si", 0.6667, 0.3333, 0.2223], ["Si", 0.8333, 0.6667, 0.2223], ["Si", 0.8333, 0.1667, 0.2223], ["C", 0.1667, 0.6667, 0.2363], ["C", 0.3333, 0.0, 0.2363], ["C", 0.1667, 0.1667, 0.2363], ["C", 0.3333, 0.5, 0.2363], ["C", 0.5, 0.8333, 0.2363], ["C", 0.5, 0.3333, 0.2363], ["C", 0.6667, 0.6667, 0.2363], ["C", 0.8333, 0.0, 0.2363], ["C", 0.6667, 0.1667, 0.2363], ["C", 0.8333, 0.5, 0.2363], ["C", 0.0, 0.8333, 0.2363], ["C", 0.0, 0.3333, 0.2363], ["H", 0.1667, 0.6667, 0.2599], ["H", 0.3333, 0.0, 0.2599], ["H", 0.1667, 0.1667, 0.2599], ["H", 0.3333, 0.5, 0.2599], ["H", 0.5, 0.8333, 0.2599], ["H", 0.5, 0.3333, 0.2599], ["H", 0.6667, 0.6667, 0.2599], ["H", 0.8333, 0.0, 0.2599], ["H", 0.6667, 0.1667, 0.2599], ["H", 0.8333, 0.5, 0.2599], ["H", 0.0, 0.8333, 0.2599], ["H", 0.0, 0.3333, 0.2599], ["Ga", 0.8976, 0.5334, 0.8078], ["Ti", 0.4424, 0.8779, 0.7142], ["O", 0.7993, 0.0018, 0.7472], ["O", 0.6172, 0.1275, 0.7404], ["O", 0.4822, 0.4867, 0.6406], ["O", 0.0087, 0.0077, 0.9628], ["O", 0.3355, 0.1877, 0.9636], ["O", 0.3771, 0.5149, 0.6865], ["O", 0.1459, 0.3268, 0.9631], ["O", 0.326, 0.9014, 0.7456], ["O", 0.6372, 0.3206, 0.964], ["Ga", 0.1582, 0.166, 0.9479], ["O", 0.894, 0.3882, 0.8646], ["Ti", 0.261, 0.4661, 0.7259], ["O", 0.1755, 0.971, 0.6884], ["O", 0.6583, 0.8415, 0.9619], ["Ti", 0.9842, 0.5801, 0.8721], ["O", 0.8642, 0.1863, 0.6424], ["O", 0.975, 0.6516, 0.6832], ["O", 0.8656, 0.1494, 0.7004], ["O", 0.025, 0.7357, 0.7622], ["O", 0.8141, 0.6342, 0.962], ["Ga", 0.7623, 0.1704, 0.819], ["O", 0.1795, 0.333, 0.7605], ["O", 0.6452, 0.0071, 0.7962], ["Ti", 0.6017, 0.3515, 0.7879], ["O", 0.5979, 0.5743, 0.85], ["Ga", 0.6817, 0.1772, 0.9458], ["Ti", 0.5614, 0.2388, 0.7172], ["O", 0.0989, 0.1778, 0.8573], ["Ti", 0.9321, 0.8399, 0.7598], ["Ti", 0.3465, 0.0286, 0.6637], ["Ga", 0.2942, 0.6888, 0.8261], ["O", 0.9954, 0.5097, 0.6397], ["O", 0.8189, 0.8895, 0.846], ["Ti", 0.7829, 0.5133, 0.6706], ["O", 0.4462, 0.3816, 0.7988], ["O", 0.9178, 0.6383, 0.9016], ["Ga", 0.618, 0.5598, 0.7313], ["Ti", 0.1725, 0.3001, 0.8875], ["O", 0.472, 0.0493, 0.6952], ["O", 0.5231, 0.0136, 0.9632], ["O", 0.812, 0.3484, 0.9222], ["O", 0.2466, 0.2248, 0.9123], ["O", 0.604, 0.7125, 0.8022], ["O", 0.6192, 0.7748, 0.8984], ["Ga", 0.003, 0.2677, 0.6718], ["O", 0.7399, 0.7402, 0.7465], ["O", 0.0063, 0.9822, 0.6404], ["O", 0.291, 0.6471, 0.6413], ["O", 0.4566, 0.7649, 0.8527], ["Ti", 0.6595, 0.856, 0.7739], ["O", 0.1692, 0.3175, 0.6423], ["Ga", 0.2192, 0.7058, 0.9422], ["O", 0.1752, 0.8479, 0.6411], ["Ti", 0.1392, 0.6165, 0.6686], ["Ti", 0.9965, 0.0689, 0.8244], ["O", 0.4718, 0.0046, 0.64], ["O", 0.0759, 0.558, 0.7971], ["O", 0.1825, 0.6648, 0.8594], ["Ti", 0.191, 0.7259, 0.7649], ["O", 0.5095, 0.827, 0.7529], ["O", 0.7307, 0.0892, 0.8565], ["O", 0.4355, 0.5237, 0.7398], ["Ga", 0.7818, 0.9488, 0.7066], ["O", 0.1739, 0.8256, 0.9623], ["O", 0.92, 0.6521, 0.8402], ["O", 0.617, 0.3956, 0.7468], ["O", 0.7194, 0.3539, 0.6972], ["O", 0.0518, 0.0028, 0.7397], ["O", 0.7541, 0.3338, 0.8095], ["O", 0.2816, 0.5149, 0.8154], ["O", 0.0102, 0.5127, 0.9653], ["O", 0.4825, 0.4969, 0.965], ["O", 0.1322, 0.5563, 0.9136], ["O", 0.645, 0.8012, 0.6419], ["Ga", 0.7985, 0.522, 0.9305], ["O", 0.8411, 0.6766, 0.6405], ["Ga", 0.5709, 0.8718, 0.9304], ["O", 0.4899, 0.16, 0.7903], ["O", 0.8484, 0.2023, 0.9649], ["Ga", 0.4624, 0.5419, 0.8197], ["Ga", 0.0106, 0.3812, 0.9389], ["O", 0.6004, 0.4585, 0.9131], ["Ga", 0.6533, 0.8831, 0.8626], ["O", 0.406, 0.2409, 0.6903], ["Ga", 0.2796, 0.2485, 0.7781], ["Ga", 0.4762, 0.991, 0.7764], ["Ga", 0.8178, 0.184, 0.7387], ["Ga", 0.5566, 0.6691, 0.6714], ["O", 0.2937, 0.7675, 0.692], ["O", 0.1739, 0.2591, 0.6982], ["O", 0.1514, 0.1123, 0.8035], ["Ti", 0.3371, 0.3453, 0.6672], ["O", 0.9526, 0.208, 0.8094], ["O", 0.6589, 0.5755, 0.6902], ["O", 0.3378, 0.1885, 0.7448], ["O", 0.3441, 0.4973, 0.8859], ["O", 0.6836, 0.3788, 0.6407], ["Ti", 0.2032, 0.1153, 0.7161], ["Ga", 0.7715, 0.7108, 0.826], ["Ga", 0.5527, 0.5777, 0.8898], ["O", 0.8916, 0.8856, 0.7956], ["O", 0.9186, 0.3443, 0.7587], ["Ga", 0.0658, 0.3814, 0.7845], ["O", 0.3301, 0.6603, 0.9656], ["O", 0.0005, 0.2599, 0.9064], ["Ti", 0.9936, 0.8424, 0.667], ["O", 0.099, 0.4547, 0.6893], ["O", 0.6753, 0.0655, 0.9134], ["O", 0.3318, 0.1696, 0.6394], ["O", 0.748, 0.5643, 0.7959], ["O", 0.3833, 0.8044, 0.9154], ["Ga", 0.8146, 0.2219, 0.8889], ["O", 0.3177, 0.821, 0.7975], ["Ga", 0.4912, 0.3559, 0.9457], ["O", 0.8797, 0.8662, 0.6913], ["O", 0.5855, 0.8283, 0.6978], ["O", 0.2169, 0.5957, 0.7428], ["Ga", 0.3163, 0.6631, 0.8868]]}, "structure_after_r2scan": {"lattice_angstrom": [[9.228, 5.328, 0.0], [-9.228, 5.328, 0.0], [0.0, 0.0, 45.299]], "sites_fractional": [["Si", 0.9972, 0.5003, 0.6043], ["Si", 0.1691, 0.8355, 0.6045], ["Si", 0.9989, 0.9952, 0.6052], ["Si", 0.1659, 0.3294, 0.6056], ["Si", 0.3249, 0.6624, 0.6059], ["Si", 0.3321, 0.1663, 0.6026], ["Si", 0.4983, 0.497, 0.6043], ["Si", 0.6621, 0.8258, 0.6069], ["Si", 0.4983, 0.0011, 0.6045], ["Si", 0.6694, 0.3384, 0.6047], ["Si", 0.8349, 0.6669, 0.604], ["Si", 0.8362, 0.168, 0.6065], ["C", 0.1641, 0.6669, 0.5908], ["C", 0.333, 0.0006, 0.59], ["C", 0.1639, 0.1644, 0.5909], ["C", 0.3313, 0.4981, 0.5919], ["C", 0.4968, 0.8308, 0.5928], ["C", 0.4999, 0.3326, 0.5906], ["C", 0.6656, 0.6635, 0.5913], ["C", 0.8306, 0.9968, 0.593], ["C", 0.6685, 0.1682, 0.5924], ["C", 0.8337, 0.501, 0.59], ["C", 0.0009, 0.8323, 0.5905], ["C", 0.0019, 0.3341, 0.5918], ["Si", 0.1661, 0.6668, 0.5493], ["Si", 0.3329, 0.9998, 0.5488], ["Si", 0.1656, 0.1661, 0.5493], ["Si", 0.3325, 0.4996, 0.5497], ["Si", 0.4993, 0.8326, 0.5502], ["Si", 0.5004, 0.3334, 0.5491], ["Si", 0.6665, 0.666, 0.5495], ["Si", 0.8324, 0.9991, 0.5503], ["Si", 0.6673, 0.167, 0.55], ["Si", 0.8335, 0.5003, 0.5489], ["Si", 0.0002, 0.8329, 0.5492], ["Si", 0.0007, 0.3335, 0.5497], ["C", 0.1667, 0.5, 0.5356], ["C", 0.3333, 0.8333, 0.5356], ["C", 0.1667, 1.0, 0.5356], ["C", 0.3333, 0.3333, 0.5356], ["C", 0.5, 0.6667, 0.5356], ["C", 0.5, 0.1667, 0.5356], ["C", 0.6667, 0.5, 0.5356], ["C", 0.8333, 0.8333, 0.5356], ["C", 0.6667, 1.0, 0.5356], ["C", 0.8333, 0.3333, 0.5356], ["C", 0.0, 0.6667, 0.5356], ["C", 0.0, 0.1667, 0.5356], ["Si", 0.1667, 0.5, 0.4938], ["Si", 0.3333, 0.8333, 0.4938], ["Si", 0.1667, 1.0, 0.4938], ["Si", 0.3333, 0.3333, 0.4938], ["Si", 0.5, 0.6667, 0.4938], ["Si", 0.5, 0.1667, 0.4938], ["Si", 0.6667, 0.5, 0.4938], ["Si", 0.8333, 0.8333, 0.4938], ["Si", 0.6667, 1.0, 0.4938], ["Si", 0.8333, 0.3333, 0.4938], ["Si", 0.0, 0.6667, 0.4938], ["Si", 0.0, 0.1667, 0.4938], ["C", 0.1667, 0.6667, 0.4799], ["C", 0.3333, 0.0, 0.4799], ["C", 0.1667, 0.1667, 0.4799], ["C", 0.3333, 0.5, 0.4799], ["C", 0.5, 0.8333, 0.4799], ["C", 0.5, 0.3333, 0.4799], ["C", 0.6667, 0.6667, 0.4799], ["C", 0.8333, 0.0, 0.4799], ["C", 0.6667, 0.1667, 0.4799], ["C", 0.8333, 0.5, 0.4799], ["C", 0.0, 0.8333, 0.4799], ["C", 0.0, 0.3333, 0.4799], ["Si", 0.1667, 0.6667, 0.4382], ["Si", 0.3333, 0.0, 0.4382], ["Si", 0.1667, 0.1667, 0.4382], ["Si", 0.3333, 0.5, 0.4382], ["Si", 0.5, 0.8333, 0.4382], ["Si", 0.5, 0.3333, 0.4382], ["Si", 0.6667, 0.6667, 0.4382], ["Si", 0.8333, 0.0, 0.4382], ["Si", 0.6667, 0.1667, 0.4382], ["Si", 0.8333, 0.5, 0.4382], ["Si", 0.0, 0.8333, 0.4382], ["Si", 0.0, 0.3333, 0.4382], ["C", 1.0, 0.5, 0.4244], ["C", 0.1667, 0.8333, 0.4244], ["C", 0.0, 0.0, 0.4244], ["C", 0.1667, 0.3333, 0.4244], ["C", 0.3333, 0.6667, 0.4244], ["C", 0.3333, 0.1667, 0.4244], ["C", 0.5, 0.5, 0.4244], ["C", 0.6667, 0.8333, 0.4244], ["C", 0.5, 1.0, 0.4244], ["C", 0.6667, 0.3333, 0.4244], ["C", 0.8333, 0.6667, 0.4244], ["C", 0.8333, 0.1667, 0.4244], ["Si", 1.0, 0.5, 0.3826], ["Si", 0.1667, 0.8333, 0.3826], ["Si", 0.0, 0.0, 0.3826], ["Si", 0.1667, 0.3333, 0.3826], ["Si", 0.3333, 0.6667, 0.3826], ["Si", 0.3333, 0.1667, 0.3826], ["Si", 0.5, 0.5, 0.3826], ["Si", 0.6667, 0.8333, 0.3826], ["Si", 0.5, 1.0, 0.3826], ["Si", 0.6667, 0.3333, 0.3826], ["Si", 0.8333, 0.6667, 0.3826], ["Si", 0.8333, 0.1667, 0.3826], ["C", 0.1667, 0.6667, 0.3687], ["C", 0.3333, 0.0, 0.3687], ["C", 0.1667, 0.1667, 0.3687], ["C", 0.3333, 0.5, 0.3687], ["C", 0.5, 0.8333, 0.3687], ["C", 0.5, 0.3333, 0.3687], ["C", 0.6667, 0.6667, 0.3687], ["C", 0.8333, 0.0, 0.3687], ["C", 0.6667, 0.1667, 0.3687], ["C", 0.8333, 0.5, 0.3687], ["C", 0.0, 0.8333, 0.3687], ["C", 0.0, 0.3333, 0.3687], ["H", 0.1667, 0.6667, 0.3451], ["H", 0.3333, 0.0, 0.3451], ["H", 0.1667, 0.1667, 0.3451], ["H", 0.3333, 0.5, 0.3451], ["H", 0.5, 0.8333, 0.3451], ["H", 0.5, 0.3333, 0.3451], ["H", 0.6667, 0.6667, 0.3451], ["H", 0.8333, 0.0, 0.3451], ["H", 0.6667, 0.1667, 0.3451], ["H", 0.8333, 0.5, 0.3451], ["H", 0.0, 0.8333, 0.3451], ["H", 0.0, 0.3333, 0.3451], ["Si", 0.0014, 0.5026, 0.0012], ["Si", 0.168, 0.8309, 0.998], ["Si", 0.999, 0.9976, 0.999], ["Si", 0.166, 0.3361, 0.0008], ["Si", 0.3323, 0.665, 0.0011], ["Si", 0.3356, 0.1686, 0.0015], ["Si", 0.4979, 0.5029, 0.0005], ["Si", 0.6648, 0.8343, 0.998], ["Si", 0.5035, 0.0005, 0.9993], ["Si", 0.6644, 0.3328, 0.0017], ["Si", 0.8297, 0.6608, 0.9977], ["Si", 0.8388, 0.1717, 0.0011], ["C", 0.1667, 0.6679, 0.0146], ["C", 0.3346, 0.0004, 0.0126], ["C", 0.1666, 0.167, 0.0135], ["C", 0.332, 0.4993, 0.0147], ["C", 0.5, 0.8338, 0.0137], ["C", 0.5003, 0.3354, 0.0146], ["C", 0.6674, 0.6688, 0.0127], ["C", 0.8338, 0.0006, 0.0128], ["C", 0.6682, 0.1676, 0.014], ["C", 0.8321, 0.4984, 0.0139], ["C", 0.9989, 0.8303, 0.0118], ["C", 0.0025, 0.3366, 0.0149], ["Si", 0.1666, 0.6672, 0.0557], ["Si", 0.3333, 0.9993, 0.055], ["Si", 0.1664, 0.1667, 0.0555], ["Si", 0.3329, 0.4997, 0.0559], ["Si", 0.5002, 0.8335, 0.0552], ["Si", 0.5001, 0.3338, 0.056], ["Si", 0.6671, 0.6675, 0.0548], ["Si", 0.8331, 0.9995, 0.055], ["Si", 0.6668, 0.1666, 0.0557], ["Si", 0.833, 0.4999, 0.0556], ["Si", 0.9995, 0.8322, 0.0544], ["Si", 0.0008, 0.3342, 0.0561], ["C", 0.1667, 0.5, 0.0694], ["C", 0.3333, 0.8333, 0.0694], ["C", 0.1667, 1.0, 0.0694], ["C", 0.3333, 0.3333, 0.0694], ["C", 0.5, 0.6667, 0.0694], ["C", 0.5, 0.1667, 0.0694], ["C", 0.6667, 0.5, 0.0694], ["C", 0.8333, 0.8333, 0.0694], ["C", 0.6667, 1.0, 0.0694], ["C", 0.8333, 0.3333, 0.0694], ["C", 0.0, 0.6667, 0.0694], ["C", 0.0, 0.1667, 0.0694], ["Si", 0.1667, 0.5, 0.1112], ["Si", 0.3333, 0.8333, 0.1112], ["Si", 0.1667, 1.0, 0.1112], ["Si", 0.3333, 0.3333, 0.1112], ["Si", 0.5, 0.6667, 0.1112], ["Si", 0.5, 0.1667, 0.1112], ["Si", 0.6667, 0.5, 0.1112], ["Si", 0.8333, 0.8333, 0.1112], ["Si", 0.6667, 1.0, 0.1112], ["Si", 0.8333, 0.3333, 0.1112], ["Si", 0.0, 0.6667, 0.1112], ["Si", 0.0, 0.1667, 0.1112], ["C", 0.1667, 0.6667, 0.1251], ["C", 0.3333, 0.0, 0.1251], ["C", 0.1667, 0.1667, 0.1251], ["C", 0.3333, 0.5, 0.1251], ["C", 0.5, 0.8333, 0.1251], ["C", 0.5, 0.3333, 0.1251], ["C", 0.6667, 0.6667, 0.1251], ["C", 0.8333, 0.0, 0.1251], ["C", 0.6667, 0.1667, 0.1251], ["C", 0.8333, 0.5, 0.1251], ["C", 0.0, 0.8333, 0.1251], ["C", 0.0, 0.3333, 0.1251], ["Si", 0.1667, 0.6667, 0.1668], ["Si", 0.3333, 0.0, 0.1668], ["Si", 0.1667, 0.1667, 0.1668], ["Si", 0.3333, 0.5, 0.1668], ["Si", 0.5, 0.8333, 0.1668], ["Si", 0.5, 0.3333, 0.1668], ["Si", 0.6667, 0.6667, 0.1668], ["Si", 0.8333, 0.0, 0.1668], ["Si", 0.6667, 0.1667, 0.1668], ["Si", 0.8333, 0.5, 0.1668], ["Si", 0.0, 0.8333, 0.1668], ["Si", 0.0, 0.3333, 0.1668], ["C", 1.0, 0.5, 0.1805], ["C", 0.1667, 0.8333, 0.1805], ["C", 0.0, 0.0, 0.1805], ["C", 0.1667, 0.3333, 0.1805], ["C", 0.3333, 0.6667, 0.1805], ["C", 0.3333, 0.1667, 0.1805], ["C", 0.5, 0.5, 0.1805], ["C", 0.6667, 0.8333, 0.1805], ["C", 0.5, 1.0, 0.1805], ["C", 0.6667, 0.3333, 0.1805], ["C", 0.8333, 0.6667, 0.1805], ["C", 0.8333, 0.1667, 0.1805], ["Si", 1.0, 0.5, 0.2223], ["Si", 0.1667, 0.8333, 0.2223], ["Si", 0.0, 0.0, 0.2223], ["Si", 0.1667, 0.3333, 0.2223], ["Si", 0.3333, 0.6667, 0.2223], ["Si", 0.3333, 0.1667, 0.2223], ["Si", 0.5, 0.5, 0.2223], ["Si", 0.6667, 0.8333, 0.2223], ["Si", 0.5, 1.0, 0.2223], ["Si", 0.6667, 0.3333, 0.2223], ["Si", 0.8333, 0.6667, 0.2223], ["Si", 0.8333, 0.1667, 0.2223], ["C", 0.1667, 0.6667, 0.2363], ["C", 0.3333, 0.0, 0.2363], ["C", 0.1667, 0.1667, 0.2363], ["C", 0.3333, 0.5, 0.2363], ["C", 0.5, 0.8333, 0.2363], ["C", 0.5, 0.3333, 0.2363], ["C", 0.6667, 0.6667, 0.2363], ["C", 0.8333, 0.0, 0.2363], ["C", 0.6667, 0.1667, 0.2363], ["C", 0.8333, 0.5, 0.2363], ["C", 0.0, 0.8333, 0.2363], ["C", 0.0, 0.3333, 0.2363], ["H", 0.1667, 0.6667, 0.2599], ["H", 0.3333, 0.0, 0.2599], ["H", 0.1667, 0.1667, 0.2599], ["H", 0.3333, 0.5, 0.2599], ["H", 0.5, 0.8333, 0.2599], ["H", 0.5, 0.3333, 0.2599], ["H", 0.6667, 0.6667, 0.2599], ["H", 0.8333, 0.0, 0.2599], ["H", 0.6667, 0.1667, 0.2599], ["H", 0.8333, 0.5, 0.2599], ["H", 0.0, 0.8333, 0.2599], ["H", 0.0, 0.3333, 0.2599], ["Ga", 0.9239, 0.5159, 0.8132], ["Ti", 0.4549, 0.8677, 0.7145], ["O", 0.8164, 0.9908, 0.7466], ["O", 0.6423, 0.1227, 0.7385], ["O", 0.4857, 0.4849, 0.6411], ["O", 0.0118, 0.0071, 0.9628], ["O", 0.339, 0.1861, 0.9641], ["O", 0.3911, 0.5118, 0.6875], ["O", 0.1486, 0.3244, 0.9633], ["O", 0.3481, 0.8899, 0.7477], ["O", 0.6436, 0.3203, 0.9639], ["Ga", 0.1632, 0.1644, 0.9486], ["O", 0.9165, 0.387, 0.8654], ["Ti", 0.292, 0.4561, 0.7271], ["O", 0.1871, 0.9709, 0.6888], ["O", 0.6637, 0.8387, 0.9624], ["Ti", 0.0086, 0.5749, 0.8764], ["O", 0.8523, 0.1821, 0.642], ["O", 0.9902, 0.6535, 0.6832], ["O", 0.8869, 0.1424, 0.6996], ["O", 0.0461, 0.7185, 0.7594], ["O", 0.8168, 0.6338, 0.9624], ["Ga", 0.7851, 0.1529, 0.8185], ["O", 0.2111, 0.3239, 0.7623], ["O", 0.6615, 0.9931, 0.7956], ["Ti", 0.6353, 0.3478, 0.7879], ["O", 0.6253, 0.5743, 0.851], ["Ga", 0.6853, 0.1728, 0.9458], ["Ti", 0.5794, 0.2296, 0.7172], ["O", 0.1192, 0.1755, 0.8584], ["Ti", 0.9602, 0.8284, 0.7605], ["Ti", 0.3594, 0.0384, 0.6643], ["Ga", 0.3155, 0.6769, 0.8269], ["O", 0.9866, 0.5042, 0.6406], ["O", 0.845, 0.887, 0.8458], ["Ti", 0.8001, 0.5053, 0.6685], ["O", 0.4805, 0.3778, 0.7992], ["O", 0.9264, 0.6311, 0.903], ["Ga", 0.6483, 0.5548, 0.7307], ["Ti", 0.1882, 0.302, 0.8882], ["O", 0.4743, 0.0377, 0.6965], ["O", 0.5268, 0.0136, 0.9631], ["O", 0.8184, 0.3411, 0.9219], ["O", 0.2594, 0.2275, 0.9134], ["O", 0.6401, 0.7097, 0.8024], ["O", 0.6399, 0.7724, 0.8987], ["Ga", 0.9955, 0.2681, 0.669], ["O", 0.7652, 0.7307, 0.7484], ["O", 0.007, 0.9787, 0.641], ["O", 0.2892, 0.6417, 0.6414], ["O", 0.4809, 0.7645, 0.8529], ["Ti", 0.6752, 0.8418, 0.7722], ["O", 0.1686, 0.3122, 0.6432], ["Ga", 0.2289, 0.7082, 0.9419], ["O", 0.1826, 0.8509, 0.6413], ["Ti", 0.1453, 0.6125, 0.6694], ["Ti", 0.0284, 0.061, 0.8255], ["O", 0.4803, 0.0119, 0.6402], ["O", 0.0992, 0.5434, 0.7982], ["O", 0.2043, 0.6563, 0.8597], ["Ti", 0.2091, 0.7078, 0.7653], ["O", 0.5232, 0.8058, 0.7524], ["O", 0.7535, 0.0824, 0.8568], ["O", 0.4654, 0.5141, 0.741], ["Ga", 0.7959, 0.9419, 0.7056], ["O", 0.1794, 0.8242, 0.9621], ["O", 0.9493, 0.6484, 0.8425], ["O", 0.6473, 0.3916, 0.7469], ["O", 0.7334, 0.3478, 0.6958], ["O", 0.0801, 0.0003, 0.7428], ["O", 0.7809, 0.3188, 0.8102], ["O", 0.3144, 0.5094, 0.8165], ["O", 0.0053, 0.5076, 0.9649], ["O", 0.4839, 0.493, 0.9649], ["O", 0.1383, 0.5577, 0.9132], ["O", 0.6505, 0.799, 0.6422], ["Ga", 0.8095, 0.5171, 0.9326], ["O", 0.8486, 0.6742, 0.6407], ["Ga", 0.5878, 0.8699, 0.9298], ["O", 0.5158, 0.1541, 0.7905], ["O", 0.8514, 0.1996, 0.9651], ["Ga", 0.4963, 0.5395, 0.8194], ["Ga", 0.0151, 0.3747, 0.9404], ["O", 0.6109, 0.4542, 0.914], ["Ga", 0.6783, 0.8772, 0.8624], ["O", 0.4213, 0.2332, 0.6888], ["Ga", 0.3145, 0.2408, 0.7791], ["Ga", 0.4877, 0.9773, 0.7794], ["Ga", 0.8395, 0.1754, 0.7382], ["Ga", 0.5709, 0.6608, 0.6709], ["O", 0.3009, 0.751, 0.6945], ["O", 0.2047, 0.2645, 0.7017], ["O", 0.1882, 0.1107, 0.8055], ["Ti", 0.341, 0.3372, 0.6673], ["O", 0.9751, 0.1903, 0.809], ["O", 0.6764, 0.5708, 0.6897], ["O", 0.3698, 0.1828, 0.7445], ["O", 0.3624, 0.4966, 0.8869], ["O", 0.6833, 0.3734, 0.6402], ["Ti", 0.2239, 0.1117, 0.7177], ["Ga", 0.8062, 0.7062, 0.827], ["Ga", 0.5723, 0.5746, 0.8903], ["O", 0.9402, 0.8684, 0.7981], ["O", 0.946, 0.3326, 0.7584], ["Ga", 0.0889, 0.3666, 0.7846], ["O", 0.3265, 0.6513, 0.9658], ["O", 0.0156, 0.2607, 0.9069], ["Ti", 0.005, 0.8396, 0.6665], ["O", 0.0961, 0.4455, 0.6881], ["O", 0.687, 0.0615, 0.9136], ["O", 0.3325, 0.1727, 0.6394], ["O", 0.7767, 0.5487, 0.7986], ["O", 0.3986, 0.8004, 0.9159], ["Ga", 0.828, 0.2174, 0.8892], ["O", 0.3342, 0.808, 0.7986], ["Ga", 0.495, 0.3531, 0.946], ["O", 0.8967, 0.8584, 0.6934], ["O", 0.5997, 0.8221, 0.6977], ["O", 0.2382, 0.58, 0.744], ["Ga", 0.3404, 0.6648, 0.8868]]}, "definitions": "The barrier for holes is the channel's valence edge less the insulator's, and that for electrons is the insulator's conduction edge less the channel's. By our own rule, the glass's valence edge passes over one filled level for every 20 anions, which in oxides usually puts it 0.2 to 0.7 eV under the highest, and with nitrogen can put it further. Its conduction edge passes over up to as many empty levels that are spread over fewer than ten atoms.", "run_times": ["r²SCAN and HSE06 on the channel's crystal (8 atoms): 8 s on 16 vCPUs (Intel Xeon).", "melt, quench and vibrations of the glass with PET-MAD, 6 runs (116 atoms): 2,229 to 3,043 s each on 4 vCPUs (AMD EPYC).", "r²SCAN relaxation of the glass in the DFT code, 6 runs (116 atoms): 221 to 448 s each on 16 vCPUs (AMD EPYC).", "levels of the glass in the DFT code, once with HSE06 and twice with dielectric-dependent PBE0, 6 runs (116 atoms): 527 to 951 s each on 16 vCPUs (AMD EPYC, Intel Xeon).", "melt and quench of the insulator on the channel with PET-MAD, 10 runs (288 atoms): 1,259 to 1,752 s each on 16 vCPUs (AMD EPYC).", "r²SCAN relaxation of the stack in the DFT code, 10 runs (384 atoms): 227 to 689 s each on 16 vCPUs (AMD EPYC, Intel Xeon)."]}